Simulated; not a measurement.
{"formula": "LaNi5", "space_group": "P6/mmm", "property": "relaxed structure and ground state", "method": {"name": "r²SCAN+rVV10", "program": "dft", "in_general": "The crystal is relaxed with density functional theory in a plane-wave PAW code, using r²SCAN+rVV10, with spin. That is r²SCAN, a meta-GGA functional, with the nonlocal rVV10 term for dispersion forces. DFT starts from a learned potential's guess (PET-MAD or PET-OMat) where that lies near the starting structure, and from the starting structure too where the guess goes far. A few collinear magnetic orders are tried wherever a moment survives, and the relaxation keeps the starting symmetry unless such an order lowers it. All this is at 0 K, for perfectly ordered crystals, without zero-point energy, spin–orbit coupling or a Hubbard U.", "caveats": ["In our tests, without rVV10, r²SCAN made most magnetic metals' net moments too large, a few by over half. A weak moment can be several times too large, and even a large one may not be real."]}, "notes": ["In our tests, without rVV10, r²SCAN made most magnetic metals' net moments too large, a few by over half. A weak moment can be several times too large, and even a large one may not be real."], "structure": {"cell": {"a": 4.939, "c": 3.924}, "sites": [["La", "1a", 0, 0, 0], ["Ni", "2c", "1/3", "2/3", 0], ["Ni", "3g", 0.5, 0, 0.5]], "relaxed_in": "r²SCAN+rVV10", "starting_structure": "a measured one from the Crystallography Open Database", "before_relaxation": {"space_group": "P6/mmm", "cell": {"a": 5.013, "c": 3.987}, "sites": [["La", "1a", 0, 0, 0], ["Ni", "2c", "1/3", "2/3", 0], ["Ni", "3g", 0.5, 0, 0.5]]}}, "values": {"volume_Å3_per_atom": 13.81, "density_g_per_cm3": 8.66, "formation_energy_eV_per_atom": -0.229, "cohesive_energy_eV_per_atom": 5.03, "band_gap_eV": 0.0, "magnetic_order": "ferromagnetic", "net_spin_moment_μB_per_formula_unit": 1.77, "largest_atomic_spin_moment_μB": 0.49}, "measured": ["Measured at an unlisted temperature: a = 5.013 Å and c = 3.987 Å (Kisi et al., Journal of Alloys and Compounds, 1992; COD 1000025). The relaxed volume is 4.5% smaller."], "notes_on_the_results": {"notes": ["Relaxed LaNi₅: space group P6/mmm, 6 atoms in the primitive cell, 13.81 Å³ per atom, 8.66 g/cm³", "Neighbours: La has 18 Ni (6 at 2.85 and 12 at 3.15 Å) and 2 La at 3.92 Å. Ni1 has 9 Ni (6 at 2.43 and 3 at 2.85 Å) and 3 La at 2.85 Å. Ni2 has 8 Ni (4 at 2.43 and 4 at 2.47 Å) and 4 La at 3.15 Å [icosahedron].", "Formation energy: −0.229 eV per atom, from double hcp La (space group P6_3/mmc) and ferromagnetic fcc Ni (space group Fm-3m).", "Magnetism: ferromagnetic, with a net moment of 1.77 μB per formula unit (μ₀M = 0.249 T). The moments within atomic spheres, whose radii are about 0.4 of each atom's shortest bond and so grow with it, are La −0.08, Ni1 0.38, Ni2 0.49 μB.", "This is the lowest state found from 11 collinear starts. On the structure relaxed from parallel spins, rougher runs with fewer k-points give the states these energies in meV per Ni, by the share of pairs that are opposed: parallel, 0; 1/3 of Ni1–Ni1 at 2.85 Å and none of Ni2–Ni2 at 3.92 Å (0.3 μB on only 4/5 of the Ni), +26; all of Ni2–Ni2 at 3.92 Å (0.3 μB on only 3/5 of the Ni), +26. With each relaxed and with the full k-points, the best other state lies 24 meV per Ni higher. The list leaves out the state without moments, which lies at +28.", "Band gap (r²SCAN+rVV10): none, so it is a metal. The density of states at the Fermi level, averaged over about 0.1 eV, is 0.69 per eV per atom. Its spin polarisation is 56%, in favour of the minority spin."]}, "run_times": {"this_calculation": ["r²SCAN+rVV10 single point, 8 runs: from 6 s (6 atoms, 150 k-points, spin-polarised) to 21 s (12 atoms, 245 k-points, spin-polarised, light settings) on 4 vCPUs, summing to 1.7 min.", "r²SCAN+rVV10 single point, 3 runs (12 atoms, spin-polarised, light settings): from 31 s (240 k-points) to 56 s (245 k-points) on 16 vCPUs (Intel Xeon), summing to 2.0 min.", "r²SCAN+rVV10 relaxation (6 atoms, 640 k-points, spin-polarised, 6 steps): 19 s on 16 vCPUs (Intel Xeon).", "r²SCAN+rVV10 single point, 4 runs (6 atoms, 441 k-points, spin-polarised, light settings): 20 to 46 s each on 4 vCPUs (AMD EPYC), summing to 2.0 min.", "r²SCAN+rVV10 single point, 2 runs (12 atoms, spin-polarised): 24 s (245 k-points, light settings) and 79 s (504 k-points) on 16 vCPUs (Intel Xeon).", "r²SCAN+rVV10 relaxation (12 atoms, 504 k-points, spin-polarised, 5 steps): 5.0 min on 16 vCPUs (Intel Xeon).", "r²SCAN+rVV10 single point with band energies (6 atoms, 1,300 k-points, bands at 213 k-points, spin-polarised): 12 s on 16 vCPUs (Intel Xeon).", "Together these used 2.7 vCPU-hours."]}}